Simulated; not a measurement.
{"formula": "Ga2O3", "space_group": "Ia-3", "property": "elastic stiffness", "method": {"name": "r²SCAN, from the stresses under strains of about 1% with the atoms relaxed, at 0 K", "program": "dft", "known_error": "In our tests of r²SCAN on semiconductors and insulators without moments, the bulk modulus was typically 6% from the measured one (167 crystals), and the shear modulus 4%, mostly too high (57)."}, "notes": ["The constants are the independent ones, in Voigt's notation.", "The first three moduli are a polycrystal's, as Hill's means of Reuss's and Voigt's bounds, and they give the sound speeds and the Debye temperature. The hydrostatic bulk modulus is a single crystal's, in the limit of zero pressure. The minimum conductivity is Cahill's estimate of what vibrations alone would carry in the same solid fully disordered, at high temperature, and isn't the crystal's.", "An elastically stable crystal can still have unstable vibrations.", "The remaining notes are on the crystal's structure and ground state.", "The gap in r²SCAN is typically 20 to 30% too narrow, by our tests."], "caution": "The crystal's structure or ground state is in some doubt; see the notes after the results.", "values": {"bulk_modulus_GPa": 213, "shear_modulus_GPa": 95.2, "young_modulus_GPa": 249, "poisson_ratio": 0.31, "elastically_stable": true, "elastic_constants_GPa": {"C11": 367, "C12": 136, "C44": 83.7}, "density_g_per_cm3": 6.26, "hydrostatic_bulk_modulus_GPa": 213, "bulk_modulus_bounds_GPa": [213, 213], "shear_modulus_bounds_GPa": [94.0, 96.4], "universal_anisotropy_index": 0.13, "bulk_over_shear_modulus": 2.24, "young_moduli_along_x_y_z_GPa": [293, 293, 293], "linear_compressibilities_along_x_y_z_per_TPa": [1.56, 1.56, 1.56], "longitudinal_sound_speed_km_per_s": 7.37, "transverse_sound_speed_km_per_s": 3.9, "mean_sound_speed_km_per_s": 4.36, "debye_temperature_K": 603, "minimum_lattice_thermal_conductivity_W_per_m_K": 1.8}, "measured": ["Measured on Ga2O3 (C2/m): Debye temperature 562 K (single crystal, from elastic constants measured by resonant ultrasound spectroscopy).", "Measured on Ga2O3 (C2/m): Debye temperature 738 K.", "Measured on Ga2O3 (β, C2/m): Poisson's ratio 0.295 (Voigt average from measured single-crystal stiffnesses).", "Measured on Ga2O3 (β, C2/m): Poisson's ratio 0.295 (single crystal).", "Measured on Ga2O3 (C2/m): Poisson's ratio 0.31 (single crystal, resonant ultrasound spectroscopy).", "Measured on Ga2O3 (β, C2/m): Young's modulus 261 GPa (single crystal, nanomechanical resonators).", "Measured on Ga2O3 (β, C2/m): Young's modulus 228 GPa (single crystal).", "Measured on Ga2O3 (β, C2/m): Young's modulus 261 GPa (single crystal, thin suspended crystal, nanomechanical resonator).", "Measured on Ga2O3 (C2/m): bulk modulus 182.6 GPa (single crystal, resonant ultrasound spectroscopy).", "Measured on Ga2O3 (β, C2/m): bulk modulus 185 GPa (298 K, Voigt average of measured single-crystal stiffnesses).", "Measured on Ga2O3 (α, corundum, R-3c): density 6.4666 g/cm³.", "Measured on Ga2O3 (corundum, R-3c): density 6.44 g/cm³ (calculated from unit cell).", "Measured on Ga2O3 (α, R-3c): density 6.44 g/cm³ (X-ray density).", "Measured on Ga2O3 (β, C2/m): shear modulus 88 GPa (single crystal).", "Measured on Ga2O3 (β, C2/m): shear modulus 88 GPa (Voigt average from measured single-crystal stiffnesses)."], "structure": {"cell": {"a": 9.264}, "sites": [["Ga", "8a", 0, 0, 0], ["Ga", "24d", 0.286, 0, 0.25], ["O", "48e", 0.0919, 0.1394, 0.6349]], "relaxed_in": "r²SCAN", "starting_structure": "a calculated one from the Open Quantum Materials Database"}, "ground_state": {"method": "r²SCAN", "program": "dft", "energy_above_hull_meV_per_atom": 34, "magnetic_order": "none"}, "notes_on_the_results": {"notes": ["The remaining notes are on the crystal's structure and ground state.", "The crystal lies 34 meV per atom above another structure of this formula, a measured one (COD 2004987) in space group C2/m."]}, "run_times": {"this_property": ["r²SCAN relaxation in a fixed cell for the elastic constants, 3 runs (40 atoms, 4×4×4 k-mesh): from 12 s (3 steps) to 33 s (4 steps) on 16 vCPUs (AMD EPYC), summing to 70 s."]}}